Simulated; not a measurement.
{"formula": "HfZr5N5", "space_group": "C2/m", "property": "surface energy and work function", "of": {"face": "(0 1 0)", "termination": "HfZr5N5, with HfZr5N5 at 2.30 Å beneath it as cut"}, "method": {"name": "r²SCAN on a slab", "program": "dft", "known_error": "In our r²SCAN tests, work functions were 0.2 eV too low on average and up to 0.7 (37 faces of 16 crystals), and five elements' mean surface energies within 21% of measurement; compounds' are untested."}, "notes": ["The surface stress is rough: in our test on one face of a metal, it went from 0.8 to 1.9 N/m with the mesh and the thickness.", "The cut breaks 25.5 Zr–Zr (3.18 to 3.30 Å), 12.8 Hf–Zr (3.25 to 3.26 Å), 12.8 Zr–N (2.30 Å) and 3.2 Hf–N (2.30 Å) bonds per nm², for the two new faces together.", "The slab is bare and stoichiometric. A learned potential (PET-OMat) chose its cut and starting positions, from which r²SCAN relaxed it. A reconstruction may have been missed, and no other thickness was tried.", "The values leave out spin–orbit coupling."], "structure": {"cell": {"a": 10.254, "b": 4.591, "c": 6.453, "beta": 108.64}, "sites": [["Hf", "2a", 0, 0, 0], ["Zr", "2c", 0, 0, 0.5], ["Zr", "4i", 0.3255, 0, 0.6671], ["Zr", "4i", 0.3298, 0, 0.1626], ["N", "2b", 0, 0.5, 0], ["N", "4i", 0.1621, 0, 0.3258], ["N", "4i", 0.164, 0, 0.8383]], "relaxed_in": "r²SCAN", "starting_structure": "a calculated one from the Alexandria database", "slab": {"atoms": 55, "thickness_A": 11.5, "surface_cell": {"a": 6.45, "b": 10.22, "gamma": 108.1}}}, "values": {"surface_energy_J_per_m2": 1.65, "work_function_eV": 2.62, "tensile_surface_stress_averaged_over_directions_N_per_m": 3.6, "outer_atoms_move_out_from_slab_middle_A": {"Hf": -0.16, "Zr": -0.09, "N": 0.06}}, "ground_state": {"method": "r²SCAN", "program": "dft", "energy_above_hull_meV_per_atom": 15, "magnetic_order": "none"}, "run_times": {"this_property": ["The learned potential PET-OMat, first guess at the structure, which DFT may not use (11 atoms): 11 s on 4 vCPUs (AMD EPYC).", "The learned potential PET-OMat, screening and relaxations of candidate slabs, 3 runs (at most 112 atoms): from 34 s (1 face) to 3.8 min (15 faces) on 16 vCPUs (AMD EPYC), summing to 5.0 min.", "r²SCAN relaxation in a fixed cell, 4 runs (cell with vacuum): from 40 s (22 atoms, 64 k-points, 7 steps) to 95 s (44 atoms, 35 k-points, 6 steps) on 16 vCPUs (AMD EPYC), summing to 4.0 min.", "r²SCAN single point, 8 runs: from 19 s (11 atoms, 1,584 k-points) to 84 s (22 atoms, 770 k-points) on 16 vCPUs (AMD EPYC), summing to 7.4 min.", "Together these used 4.4 vCPU-hours.", "These runs were for 4 cuts of its faces together."]}}